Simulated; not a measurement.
{"formula": "CeCr(AsO4)2", "space_group": "P-3", "property": "magnetic ordering temperature, exchange couplings and magnons", "method": {"name": "r²SCAN+U (U = 1 eV on Ce and 1 eV on Cr) fit to collinear orders' energies, with a classical Monte Carlo", "program": "The DFT code and UppASD 6.0.2", "known_error": "On oxides and fluorides with a U it was mostly too low, and came within a quarter of the measured ordering temperature for 7 of 9 in our first test but only 1 of 11 in a second, where it gave 0.1 to 2 times the measured one, and it was far too high for a ferromagnetic iodide."}, "notes": ["These values belong to the calculated collinear order, which may well not be the real one, and another order would have others.", "The couplings are from the energies of collinear orders, with the relaxed crystal held. 13 runs were made, in cells of up to 24 atoms. The k-meshes have 32 to 72 points.", "The Curie–Weiss temperature is much rougher than an ordering temperature, and can have the wrong sign where couplings compete.", "With a U the couplings and magnons may still be too strong. Classical spins order too low, which can hide that in the temperature.", "The remaining notes are on the crystal's structure and ground state.", "In our tests on oxides, the gap in r²SCAN with a U missed measured ones by 0.5 eV on average, and was about as often too wide as too narrow.", "r²SCAN+U can choose the wrong magnetic order, or give one to a crystal that really has none.", "With a U, an order of the d orbitals can distort a crystal far more than it really does."], "caution": "The crystal's structure or ground state is in some doubt; see the notes after the results.", "structure": {"cell": {"a": 5.051, "c": 6.92}, "sites": [["Ce", "1a", 0, 0, 0], ["Cr", "1b", 0, 0, 0.5], ["As", "2d", "1/3", "2/3", 0.2528], ["O", "2d", "1/3", "2/3", 0.0105], ["O", "6g", 0.0485, 0.3162, 0.3159]], "relaxed_in": "r²SCAN+U (U = 1 eV on Ce and 1 eV on Cr)", "starting_structure": "a calculated one from the Alexandria database"}, "values": {"curie_temperature_K": null}, "ground_state": {"method": "r²SCAN+U", "program": "dft", "energy_above_hull_meV_per_atom": 75, "magnetic_order": "ferromagnetic", "kind_of_order_is_decided_in_this_method": false}, "notes_on_the_results": {"notes": ["Because of the f moments of Ce, none of the figures below is given as a value.", "They are fitted to E = −Σ J e·e over pairs of unit vectors, so a positive J favours parallel spins. There are 6 couplings, out to 6.9 Å, which take in those of longer bonds. Of the couplings, 1 is too small to tell from none, and taken as none. The fit has no separate term for one bond within that reach, at 6.12 Å, so its coupling is either missing or taken in by others. The fit misses the energies by 0.01 meV per spin, where those energies span 1.1 meV per spin. The spins are Ce 1.0 and Cr 3.0 μB, by the orders' net moments. Spin–orbit coupling is left out, and the functional describes the f moments of Ce badly, so what follows may be far from the truth. One of the orders lies 0.17 meV per spin below the calculated order.", "The chief couplings in meV, each with the first atom's number of such neighbours: Ce–Cr +0.47 (2 at 3.46 Å), −0.01 (6 at 6.12 Å); Ce–Ce +0.02 (6 at 5.05 Å); Cr–Cr −0.08 (6 at 5.05 Å), −0.05 (2 at 6.92 Å).", "All of one atom's couplings add up to: Ce +0.98, Cr +0.30 meV.", "Cooled in UppASD, the model ends in a spiral with a period of about 7.6 Å, 0.19 meV per spin below this order. That gain is 37.4% of the cooled state's energy. In that state the Cr–Cr pairs at 5.05 Å that are parallel in this order have a mean cosine of −0.50, and the Ce–Cr pairs at 6.12 Å that are parallel in this order have a mean cosine of −0.50.", "In a classical Monte Carlo (UppASD) the cooled state orders at 1.4 K, against 4.0 K in mean field. That state isn't the collinear order that was calculated. The Curie–Weiss temperature is +0.05 K for these classical spins.", "With the same couplings, quantum spins that all had one S would have mean-field and Curie–Weiss temperatures (S + 1)/S times as large as these classical ones. But the model's moments differ in size, and if the real spins do too, no such factor holds.", "The remaining notes are on the crystal's structure and ground state.", "The crystal's relaxation moved far from the starting structure.", "The crystal's relaxation began in space group P-3m1 with 12 atoms in the primitive cell, and didn't keep that symmetry.", "The magnetic order is undecided, since the lowest states are too close to rank with confidence."]}, "run_times": {"this_property": ["r²SCAN+U single point, 7 runs (24 atoms, spin-polarised): from 33 s (32 k-points) to 51 s (36 k-points) on 16 vCPUs (Intel Xeon), summing to 4.8 min.", "r²SCAN+U single point, 6 runs (spin-polarised): from 38 s (12 atoms, 72 k-points) to 88 s (24 atoms, 36 k-points) on 4 vCPUs (Intel Xeon), summing to 6.8 min.", "UppASD, classical Heisenberg Monte Carlo temperature scan with the model's ground state (2 spins and 15 couplings per cell, supercells of some thousands of spins): 52 s on 16 vCPUs (AMD EPYC).", "Together these used 1.9 vCPU-hours."]}}